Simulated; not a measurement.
{"material": "amorphous Si₆₅N₃₅ at 2.270 g/cm³", "family": "covalent amorphous films", "design": {"base": "Si", "second": "N", "second_percent": 35, "third": null, "third_percent": 0, "fourth": null, "fourth_percent": 0, "packing": 85}, "nominal_atomic_percent": {"N": 35.0, "Si": 65.0}, "method": "Learned potentials (NEPs) cooled 6 melts of about 99 atoms (starting temperature 3100 to 3400 K) at 5.5 to 23 K/ps, at the design's density. Of several coolings of each, the amorphous one of lowest energy was annealed by the learned potential PET-MAD. The amorphous ones were 6 from NEP89. r²SCAN+rVV10 then relaxed each glass's atoms at 0 K. Springs hindered gas molecules from forming while it was hot, and where there is Si they also hinder any O from bonding to C or H. The density is an input. So fast a quench leaves far more dangling bonds than a real film has, and the composition may really crystallise or unmix. VASP then calculated the cells in r²SCAN+rVV10 at one k-point, without spin. A cell counts as relaxed if no force is over 0.15 eV/Å. A learned potential proposes how the ions follow a strain or a field, and directions in which it slides are pinned. That can leave one cell's modulus a fifth too high. The moduli are Voigt's averages, an upper bound. Neighbours are counted within 0.4 Å of the sum of their covalent radii but not across four-membered rings, and their means are over the atoms other than hydrogen. The mean bond length averages each kind of bond's median, and leaves out bonds to hydrogen. The formation energy is from the elements' crystals and molecules, whose runs had their own cutoff and k-meshes, with no correction. The electrons' responses are plain r²SCAN's. The spectrum is of independent electrons on a finer mesh, with the empty bands raised by HSE06's shift. The index is at 633 nm, from ε∞ in a finite field, with that spectrum's dispersion. A defect's absorption can pull a cell's index below √ε∞.", "check_against_measurements": {"summary": "Against measurements on deposited films, at their measured densities, this method's mean error, and its root-mean-square error in a change, were: Young's modulus 15% high and 31% (9 cases, and 4 with no value); index 31% high and 76% (10 cases, and 7 with no value); dielectric constant κ 4% low and 23% (13 cases, and 1 with no value). Over amorphous materials of all sorts, they were 1% high and 2% for 50 bond lengths, and 1% high and 13% for 53 coordination numbers. The index did no better than predicting no change. No formation energy or thermal conductivity was compared.", "properties": {"Young's modulus": {"bar": "missed, with an error in a change of 31%, against a bar of 22% and 143% for predicting no change", "least_change_taken_as_resolved": "37%"}, "dielectric constant κ": {"bar": "missed, with an error in a change of 23%, against a bar of 15% and 40% for predicting no change", "least_change_taken_as_resolved": "27%"}, "mean bond length": {"bar": "missed, with an error in a change of 2.7% among films, against a bar of 2% and 22% for predicting no change", "least_change_taken_as_resolved": "4%"}, "mean coordination number": {"bar": "missed, with an error in a change of 13% (15% among films), against a bar of 10% and 69% for predicting no change", "least_change_taken_as_resolved": "17%"}}, "failed": {"refractive index": "an error in a change of 76%, against a bar of 3.5% and 18% for predicting no change"}}, "density_g_per_cm3": {"mean": 2.27, "standard_error": 0.0, "cells": 6}, "youngs_modulus_gpa": {"mean": 130.859, "standard_error": 4.162, "cells": 6}, "refractive_index": {"mean": 2.994, "standard_error": 0.078, "cells": 2}, "static_dielectric_constant": {"mean": 11.725, "standard_error": 0.103, "cells": 2}, "mean_coordination": {"mean": 3.57, "standard_error": 0.012, "cells": 6}, "mean_bond_length_angstrom": {"mean": 2.031, "standard_error": 0.003, "cells": 6}, "formation_energy_ev_per_atom": {"mean": -0.44, "standard_error": 0.012, "cells": 6}, "pressure_gpa": {"mean": -5.884, "standard_error": 0.634, "cells": 6}, "reuss_lower_bound_on_youngs_modulus_gpa": 126.945, "neighbours": {"N": {"Si": {"number": 3.005, "median_distance_angstrom": 1.769}}, "Si": {"N": {"number": 1.615, "median_distance_angstrom": 1.769}, "Si": {"number": 2.258, "median_distance_angstrom": 2.405}}}, "notes_on_the_results": {"remarks": ["Cell 2 gave no response to a field. Its gap in r²SCAN is under 0.25 eV, which is too narrow for a finite field.", "Cell 3 gave no response to a field. Its gap in r²SCAN is under 0.25 eV, which is too narrow for a finite field.", "The cells that count have small voids, as 3% of their volume lies over 2.5 Å from any atom.", "HSE06's highest filled and lowest empty levels at Γ, which may be a defect's, lie 0.75, 0.18, 0.27, 0.90 eV apart in the cells. It puts the six levels on each side of the gap 0.42 eV further apart, on average, than r²SCAN does.", "The cells' own indices are 2.916, 3.072.", "These cells' mean spectrum absorbs at the index's wavelength (α is about 100,000 cm⁻¹), so that figure is the real part."]}, "run_times": ["melt and quenches on learned NEPs in LAMMPS, and an anneal on PET-MAD-S 1.6, 6 runs (97 to 102 atoms): 2,226 to 2,858 s each on 4 vCPUs (Intel Xeon).", "r²SCAN+rVV10 relaxation in VASP, 6 runs (97 to 102 atoms): 331 to 1,803 s each on 16 vCPUs (AMD EPYC, Intel Xeon).", "r²SCAN response to a field in VASP, 2 runs (97 to 98 atoms): 937 to 3,126 s each on 16 vCPUs (AMD EPYC, Intel Xeon).", "r²SCAN response to a field in VASP (again, by damped steps, as the Born charges had missed their sum rule) (97 atoms): 7,864 s on 16 vCPUs (AMD EPYC).", "r²SCAN+rVV10 force constants in VASP, 2 runs (97 to 98 atoms): 646 to 1,352 s each on 16 vCPUs (AMD EPYC, Intel Xeon).", "r²SCAN+rVV10 elastic constants in VASP, 6 runs (97 to 102 atoms): 1,005 to 1,779 s each on 16 vCPUs (AMD EPYC, Intel Xeon).", "HSE06 levels in VASP, 4 runs (97 to 102 atoms): 132 to 633 s each on 16 vCPUs (AMD EPYC, Intel Xeon).", "r²SCAN optical spectrum in VASP, 4 runs (97 to 102 atoms): 408 to 1,054 s each on 16 vCPUs (AMD EPYC, Intel Xeon).", "r²SCAN response to a field in VASP, with no result, 2 runs: 83 to 125 s each on 16 vCPUs (AMD EPYC)."]}